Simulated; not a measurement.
{"material": "Pm-3m MgAu(110) on C2/m Hf₂Te(001)", "family": "joints between two conductors", "design": {"substrate": "Hf2Te", "film": "MgAu", "fit": 1}, "method": "One abrupt interface between two stoichiometric slabs in vacuum, at 0 K, with the film strained to the substrate. Each crystal was relaxed beforehand in r²SCAN+rVV10 in VASP. The learned potential PET-MAD ranked its faces and endings, and with D3 chose the arrangement, and but for a ferromagnet set the film's thinning and inner displacements and each slab's far face, which DFT holds as they are. r²SCAN+rVV10 in our DFT code (PAW, 480 eV, dipole correction) relaxed up to 6 Å on each side of the interface, and the same atoms of each slab alone, for up to three pairs of endings. The values are those of the pair with the highest work of separation less what its two cuts cost in the potential.", "check_against_measurements": {"summary": "The works were compared with published values for 30 pairs. The 6 pairs of solid elements, whose values rest on estimated surface energies, were 0.27 J/m² off (root mean square), but the 24 of a metal on a carbide, nitride or boride, mostly measured as liquid drops and then raised by 28% (the median by which the solid metals' calculated surface energies exceed their liquids' measured surface tensions), were 1.3 J/m² too high on average, and their differences hardly beat predicting none (1.15 against 1.26 J/m²). The work functions of 41 faces, nearly all of elements, were 0.31 eV off, and 0.11 eV too low on average. Works between other compounds, and the distance, are unchecked. About a fifth of the library was added after this comparison: most of its magnets, ordered alloys and semimetals, every crystal of over 24 atoms, and those with Pr, Nd or a noble gas.", "properties": {"work of separation": {"bar": "missed, with an error in a change of 1.18 J/m², against a bar of 0.45 and 1.44 for predicting no change", "least_change_taken_as_resolved": "1.45 J/m²"}, "contact potential": {"bar": "missed, with an error in a change of 0.41 eV, against a bar of 0.30 and 0.82 for predicting no change", "least_change_taken_as_resolved": "0.45 eV"}}}, "warnings": ["Nothing tests whether the two crystals would react, or whether this interface could be grown. Other faces, endings or oxygen contents can give very different values."], "substrate": {"formula": "Hf2Te", "space_group": "C2/m", "lattice_lengths_A": [15.157, 3.735, 10.036], "face": "(001)", "cells_in_the_ending": 1, "outer_planes_before_relaxing": "HfTe, Te at 0.7 Å, Hf at 2.2 Å, Hf at 2.6 Å", "bare_work_function_eV": 3.45}, "film": {"formula": "MgAu", "space_group": "Pm-3m", "lattice_lengths_A": [3.253, 3.253, 3.253], "face": "(110)", "cells_in_the_ending": 1, "outer_planes_before_relaxing": "MgAu, MgAu at 2.3 Å", "bare_work_function_eV": 4.21}, "fit": "6 cells of MgAu(110) on 3 of Hf₂Te(001), with [001] along [1-30], in 84.9 Å² and 132 atoms; the film is strained by −0.6% and −4.9% in the plane and +2.5% along its normal", "values": {"work_of_separation_J_per_m2": 1.17, "shortest_distance_across_A": 2.84, "contact_potential_eV": 0.76}, "standard_errors": {}, "definitions": {"work_of_separation_J_per_m2": "The energy to part the interface into two relaxed slabs, with the film still strained.", "shortest_distance_across_A": "The shortest distance between an atom of the substrate and one of the film.", "contact_potential_eV": "The film's work function less the substrate's, on the bare faces that join."}, "search": ["the learned potential PET-MAD, with D3's dispersion, relaxed 32 placings, and has a work of separation of 1.44 J/m² for this one", "Hf₂Te ends, before relaxing and in one cell of its face, in HfTe, Te at 0.7 Å, Hf at 2.2 Å, Hf at 2.6 Å", "MgAu ends, before relaxing and in one cell of its face, in MgAu, MgAu at 2.3 Å"], "other_endings": [], "bonding": "shortest distance across 2.84 Å (Au–Hf, the film's atom first); contacts within 1.17 times their covalent radii and 0.7 Å of both atoms' shortest: Au–Hf 7.1 per nm² at 2.84–3.37 Å, Au–Te 3.5 per nm² at 2.96–3.18 Å, Mg–Te 4.7 per nm² at 3.12–3.21 Å, Mg–Hf 4.7 per nm² at 3.14–3.29 Å", "structure": {"cell_A": [[-5.602, -7.578, 0.0], [5.602, -7.578, 0.0], [0.0, 0.0, 43.2]], "symbols": "Hf Te Te Hf Hf Hf Hf Hf Hf Te Te Hf Hf Te Te Hf Hf Hf Hf Hf Hf Te Te Hf Hf Te Te Hf Hf Hf Hf Hf Hf Te Te Hf Hf Te Te Hf Hf Hf Hf Hf Hf Te Te Hf Hf Te Te Hf Hf Hf Hf Hf Hf Te Te Hf Hf Te Te Hf Hf Hf Hf Hf Hf Te Te Hf Mg Au Mg Au Mg Au Mg Au Mg Au Mg Au Mg Au Mg Au Mg Au Mg Au Mg Au Mg Au Mg Au Mg Au Mg Au Mg Au Mg Au Mg Au Mg Au Mg Au Mg Au Mg Au Mg Au Mg Au Mg Au Mg Au Mg Au Mg Au Mg Au Mg Au", "substrate_atoms": 72, "positions_from_the_learned_potential_A": [[-0.0, -3.4, 7.14], [-1.87, -5.52, 6.74], [3.74, -8.82, 7.42], [0.0, -6.25, 8.96], [-1.87, -3.77, 9.4], [0.0, -1.32, 9.75], [-1.87, -6.35, 11.31], [-0.0, -3.9, 11.71], [3.73, -9.04, 12.12], [-0.0, -6.42, 13.57], [0.0, -2.1, 14.26], [-1.87, -4.31, 14.29], [0.0, -3.41, 16.83], [-1.87, -5.63, 16.86], [3.73, -8.89, 17.54], [-0.0, -6.27, 19.0], [-1.87, -3.83, 19.4], [0.0, -1.38, 19.81], [-1.86, -6.36, 21.38], [0.01, -3.93, 21.79], [3.7, -9.03, 22.1], [0.05, -6.49, 23.66], [0.01, -2.01, 24.18], [-1.72, -4.37, 24.33], [-1.87, -10.98, 7.14], [1.87, -5.52, 6.74], [-3.73, -8.82, 7.42], [3.73, -6.25, 8.96], [1.87, -3.77, 9.4], [-1.87, -8.9, 9.75], [1.87, -6.35, 11.31], [-1.87, -11.48, 11.71], [-3.73, -9.04, 12.12], [3.73, -6.42, 13.57], [-1.87, -9.68, 14.26], [1.87, -4.31, 14.29], [-1.87, -10.99, 16.83], [1.87, -5.63, 16.86], [-3.73, -8.89, 17.54], [3.73, -6.27, 19.0], [1.87, -3.83, 19.4], [-1.87, -8.95, 19.81], [1.85, -6.37, 21.33], [-1.88, -11.49, 21.79], [-3.72, -8.96, 22.11], [3.71, -6.45, 23.54], [-1.93, -9.62, 24.3], [1.87, -4.3, 24.24], [1.87, -10.98, 7.14], [0.0, -13.09, 6.74], [0.0, -8.82, 7.42], [-3.73, -6.25, 8.96], [-0.0, -11.35, 9.4], [1.87, -8.9, 9.75], [0.0, -13.93, 11.31], [1.87, -11.48, 11.71], [0.0, -9.04, 12.12], [-3.73, -6.42, 13.57], [1.87, -9.68, 14.26], [0.0, -11.89, 14.29], [1.87, -10.99, 16.83], [0.0, -13.21, 16.86], [0.0, -8.89, 17.54], [-3.73, -6.27, 19.0], [0.0, -11.41, 19.4], [1.87, -8.95, 19.81], [0.01, -13.93, 21.35], [1.87, -11.5, 21.76], [0.02, -9.04, 22.15], [-3.76, -6.35, 23.68], [1.92, -9.79, 24.31], [-0.15, -11.87, 24.37], [-0.74, -8.4, 36.46], [-1.67, -5.87, 36.25], [-2.61, -7.14, 33.99], [0.2, -7.14, 34.02], [-0.73, -8.4, 31.66], [-1.67, -5.88, 31.66], [-2.57, -7.11, 29.33], [0.19, -7.09, 29.26], [-0.66, -8.41, 26.91], [-1.69, -5.85, 26.85], [1.13, -5.87, 36.46], [0.19, -3.35, 36.25], [-0.74, -4.61, 33.99], [2.06, -4.61, 34.02], [1.13, -5.88, 31.66], [0.2, -3.35, 31.66], [-0.77, -4.59, 29.25], [2.02, -4.63, 29.41], [1.16, -5.87, 26.95], [0.11, -3.48, 26.73], [2.99, -10.92, 36.46], [2.06, -8.4, 36.25], [1.13, -9.66, 33.99], [3.93, -9.66, 34.02], [3.0, -10.93, 31.66], [2.07, -8.4, 31.66], [1.16, -9.63, 29.32], [3.99, -9.63, 29.25], [2.89, -10.91, 27.08], [2.19, -8.28, 27.05], [-2.61, -10.92, 36.46], [-3.54, -8.4, 36.25], [1.13, -2.08, 33.99], [-1.67, -9.66, 34.02], [-2.6, -10.93, 31.66], [-3.54, -8.4, 31.66], [1.14, -2.11, 29.27], [-1.62, -9.67, 29.28], [-2.67, -10.96, 27.04], [-3.45, -8.35, 27.14], [4.86, -8.4, 36.46], [3.93, -5.87, 36.25], [3.0, -7.14, 33.99], [0.2, -14.72, 34.02], [4.87, -8.4, 31.66], [3.93, -5.88, 31.66], [3.04, -7.1, 29.28], [0.22, -14.71, 29.33], [4.95, -8.35, 26.93], [3.91, -5.81, 26.44], [1.13, -13.45, 36.46], [0.19, -10.92, 36.25], [-0.74, -12.19, 33.99], [2.06, -12.19, 34.02], [1.13, -13.46, 31.66], [0.2, -10.93, 31.66], [-0.81, -12.24, 29.3], [1.98, -12.21, 29.36], [1.15, -13.47, 26.89], [0.13, -11.02, 27.1]], "relaxed_positions_A": [[-0.0, -3.4, 7.14], [-1.87, -5.52, 6.74], [3.74, -8.82, 7.42], [0.0, -6.25, 8.96], [-1.87, -3.77, 9.4], [0.0, -1.32, 9.75], [-1.87, -6.35, 11.31], [0.0, -3.9, 11.71], [3.73, -9.04, 12.12], [0.0, -6.42, 13.57], [0.0, -2.1, 14.26], [-1.87, -4.31, 14.29], [0.0, -3.41, 16.83], [-1.87, -5.63, 16.86], [3.73, -8.89, 17.54], [0.0, -6.27, 19.0], [-1.87, -3.83, 19.4], [0.0, -1.38, 19.81], [-1.84, -6.31, 21.4], [0.04, -3.9, 21.79], [3.71, -9.04, 22.11], [0.08, -6.49, 23.63], [0.0, -1.94, 24.2], [-1.58, -4.37, 24.42], [-1.87, -10.98, 7.14], [1.87, -5.52, 6.74], [-3.73, -8.82, 7.42], [3.73, -6.25, 8.96], [1.87, -3.77, 9.4], [-1.87, -8.9, 9.75], [1.87, -6.35, 11.31], [-1.87, -11.48, 11.71], [-3.73, -9.04, 12.12], [3.73, -6.42, 13.57], [-1.87, -9.68, 14.26], [1.87, -4.31, 14.29], [-1.87, -10.99, 16.83], [1.87, -5.63, 16.86], [-3.73, -8.89, 17.54], [3.73, -6.27, 19.0], [1.87, -3.83, 19.4], [-1.87, -8.95, 19.81], [1.85, -6.34, 21.33], [-1.91, -11.44, 21.78], [-3.73, -8.93, 22.14], [3.7, -6.43, 23.52], [-1.94, -9.54, 24.33], [1.87, -4.28, 24.29], [1.87, -10.98, 7.14], [0.0, -13.09, 6.74], [0.0, -8.82, 7.42], [-3.73, -6.25, 8.96], [-0.0, -11.35, 9.4], [1.87, -8.9, 9.75], [0.0, -13.93, 11.31], [1.87, -11.48, 11.71], [0.0, -9.04, 12.12], [-3.73, -6.42, 13.57], [1.87, -9.68, 14.26], [0.0, -11.89, 14.29], [1.87, -10.99, 16.83], [0.0, -13.21, 16.86], [0.0, -8.89, 17.54], [-3.73, -6.27, 19.0], [0.0, -11.41, 19.4], [1.87, -8.95, 19.81], [0.01, -13.88, 21.36], [1.88, -11.46, 21.74], [0.02, -9.06, 22.19], [-3.76, -6.24, 23.68], [1.94, -9.84, 24.32], [-0.27, -11.84, 24.47], [-0.75, -8.4, 36.54], [-1.68, -5.87, 36.33], [-2.62, -7.14, 34.08], [0.19, -7.14, 34.1], [-0.74, -8.41, 31.74], [-1.68, -5.88, 31.74], [-2.57, -7.13, 29.41], [0.18, -7.09, 29.39], [-0.68, -8.4, 27.02], [-1.71, -5.83, 26.91], [1.12, -5.87, 36.54], [0.18, -3.35, 36.33], [-0.75, -4.61, 34.08], [2.05, -4.61, 34.1], [1.12, -5.88, 31.74], [0.19, -3.35, 31.74], [-0.78, -4.59, 29.33], [2.02, -4.64, 29.49], [1.12, -5.86, 27.04], [0.16, -3.44, 26.74], [2.98, -10.92, 36.54], [2.05, -8.4, 36.33], [1.12, -9.67, 34.08], [3.92, -9.67, 34.1], [2.99, -10.93, 31.74], [2.06, -8.41, 31.74], [1.15, -9.63, 29.4], [3.96, -9.63, 29.34], [2.89, -10.89, 27.16], [2.15, -8.28, 27.09], [-2.62, -10.92, 36.54], [-3.55, -8.4, 36.33], [1.12, -2.09, 34.08], [-1.68, -9.67, 34.1], [-2.61, -10.93, 31.74], [-3.55, -8.41, 31.74], [1.12, -2.12, 29.35], [-1.63, -9.68, 29.37], [-2.64, -10.98, 27.13], [-3.47, -8.39, 27.19], [4.85, -8.4, 36.54], [3.92, -5.87, 36.33], [2.99, -7.14, 34.08], [0.19, -14.72, 34.1], [4.86, -8.41, 31.74], [3.92, -5.88, 31.74], [3.03, -7.11, 29.35], [0.23, -14.72, 29.42], [4.92, -8.35, 27.02], [3.87, -5.85, 26.5], [1.12, -13.45, 36.54], [0.18, -10.93, 36.33], [-0.75, -12.19, 34.08], [2.05, -12.19, 34.1], [1.12, -13.46, 31.74], [0.19, -10.93, 31.74], [-0.79, -12.24, 29.39], [1.99, -12.21, 29.43], [1.13, -13.49, 26.95], [0.15, -11.02, 27.16]], "largest_force_eV_per_A": 0.031}, "run_times": ["structure search with the learned potential PET-MAD and D3 (132 atoms): 116 s on 16 vCPUs (AMD EPYC).", "r²SCAN+rVV10 relaxation of a slab in our DFT code, 3 runs (60 to 132 atoms): 42 to 481 s each on 16 vCPUs (AMD EPYC).", "r²SCAN+rVV10 single point of a slab in our DFT code, 3 runs (60 to 132 atoms): 65 to 665 s each on 16 vCPUs (AMD EPYC)."]}